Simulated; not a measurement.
{"formula": "CaNiF6", "space_group": "R-3", "property": "relaxed structure and formation energy", "method": {"name": "r²SCAN+U (U = 2.4 eV on Ni)", "program": "our DFT code", "known_error": "On oxides and halides with a U in our tests, it missed measured formation enthalpies by 0.03 eV per atom and volumes by 1% on average. Its competing phases and elements may have used any of our builds. Put on one zero, their energies agreed within 0.13 meV per atom in nine of ten, but about one magnetic run in fifty ended in another state."}, "notes": ["A learned potential took the relaxation's first steps, and DFT finished it. No distortion of lower symmetry was looked for, except any that an order of spins or orbitals brings, so the crystal may be unstable against one.", "The hull is built from a list of measured and predicted phases of these elements, in the same method. Most of those were relaxed by a learned potential and then loosely by DFT, which in a few left the potential's cell as it was.", "The energies of the metals with a U, and of O₂, F₂ and Cl₂, each have a shift that is fitted to measured formation enthalpies.", "In our tests on fluorides of Cr and Co, the method favoured the metal's higher valence by about 0.2 eV per metal atom, which bears on the energy above the hull.", "The formation energy is relative to fcc Ca, Ni's fitted energy and F₂'s fitted energy.", "The relaxed crystal is itself among the listed phases, one from the Materials Project.", "In a compound of low-spin Fe, Co or Ni without moments, the gap in r²SCAN+U can be too wide as well as too narrow."], "values": {"formation_energy_eV_per_atom": -2.594, "energy_above_hull_meV_per_atom": 0, "band_gap_eV": 2.71, "gap_is_direct": false, "least_direct_gap_eV": 2.75, "density_g_per_cm3": 3.46, "volume_Å3_per_atom": 12.78, "magnetic_order": "none", "dimensions_of_bonding": 3, "is_polar": false, "nearest_neighbours_Å": {"Ni–F": 1.77, "Ca–F": 2.28}, "neighbours": {"Ca": "6 F at 2.28 Å [CaF₆ octahedron]", "Ni": "6 F at 1.77 Å [NiF₆ octahedron]", "F": "1 Ni at 1.77 Å and 1 Ca at 2.28 Å"}, "shortest_distances_of_other_pairs_Å": {"Ca–Ni": 3.72}, "lowest_mixture_of_other_formulas": [{"formula": "CaNiF5", "space_group": "C2/c", "share_of_atoms": 0.875, "formation_energy_eV_per_atom": -2.892, "structure_is_from": "the Materials Project"}, {"formula": "F2", "share_of_atoms": 0.125}], "energy_above_that_mixture_meV_per_atom": -63}, "structure": {"cell": {"a": 5.032, "c": 13.985}, "sites": [["Ca", "3a", 0, 0, 0], ["Ni", "3b", 0, 0, 0.5], ["F", "18f", 0.0192, 0.2958, 0.4263]], "relaxed_in": "r²SCAN+U (U = 2.4 eV on Ni)", "before_relaxation": {"source": "a calculated one from the Materials Project", "space_group": "R-3", "cell": {"a": 5.009, "c": 14.013}, "sites": [["Ca", "3a", 0, 0, 0], ["Ni", "3b", 0, 0, 0.5], ["F", "18f", 0.0243, 0.3001, 0.4261]]}}, "repeats": [{"of": "relaxation and ground state", "report": ["VASP relaxed CaNiF₆ again in r²SCAN+U, from our DFT code's structure but with its own starting spins, with VASP's own PAW files. Our DFT code's values are in brackets.", "It has space group R-3, with a = 5.043 Å (5.032 Å), c = 13.981 Å (13.985 Å), and no atom shifted by more than 0.007 Å within the cell.", "Formation energy: −2.606 eV per atom (−2.594).", "Volume: 12.83 Å³ per atom (12.78).", "Gap: 2.73 eV (2.71).", "VASP's U acts within its atomic spheres, on other orbitals than our DFT code's, so the codes differ more than they would without a U. VASP's fitted energies for Ni and F were matched to our DFT code's results, so the formation energies agree partly by construction."], "run_times": {"this_calculation": ["The learned potential PET-OMat, finite-difference Hessian to precondition DFT's relaxation, 2 runs (8 atoms): 10 to 14 s each on 4 vCPUs (AMD EPYC)."]}}], "notes_on_the_results": {"notes": ["Through its 6 F, Ca shares corners with 6 Ni. Through its 6 F, Ni shares corners with 6 Ca.", "Another structure of this formula, one built by analogy with a form of SrNiF₆, in space group R-3m, lies 17 meV per atom above the crystal.", "No moments survive from a start with parallel spins.", "Occupations of the d shells' natural orbitals, out of 1 for each spin, with U = 2.4 eV on Ni: Ni, 1.00 × 3, 0.46 × 2 in both spins.", "The band gap is indirect, from the zone-boundary point k = (0.5, 0, 0.5) to the zone-boundary point k = (0, 0.5, 1). The least direct gap lies at the zone-boundary point k = (0, 0.5, 1). Here k is in the reciprocal axes of the conventional cell."]}, "run_times": {"relaxation_and_ground_state": ["Our DFT code, r²SCAN+U single point, 2 runs (8 atoms, 98 k-points, spin-polarised): 19 to 20 s each on 4 vCPUs (AMD EPYC).", "Our DFT code, r²SCAN+U relaxation (8 atoms, 98 k-points, 7 steps): 15 s on 4 vCPUs (AMD EPYC).", "Our DFT code, r²SCAN+U single point (8 atoms, 432 k-points): 14 s on 4 vCPUs (Intel Xeon).", "Our DFT code, r²SCAN+U single point with band energies, 2 runs (8 atoms, 432 k-points): 9 s (bands at 29 k-points) and 13 s (bands at 91 k-points) on 4 vCPUs (AMD EPYC).", "Together these used 6.0 vCPU-minutes."]}}